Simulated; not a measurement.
{"formula": "Sr3Y2UP6", "space_group": "C2/m", "property": "lattice thermal conductivity", "of": {"temperature_K": 300}, "method": {"name": "the phonons' Boltzmann equation with three-phonon, four-phonon and isotope scattering, and wave-like tunnelling between branches, on forces from r²SCAN+rVV10", "program": "The DFT code, phono3py 4.13 and FourPhonon 1.3, with our own scripts for the force constants", "known_error": "In our test of r²SCAN near 300 K on 44 crystals that are bonded in three dimensions, it lay typically 13% above single crystals' measured values and 50% above polycrystals', and one in ten was off by a factor of 2."}, "notes": ["The crystal is taken as perfectly ordered, and any mixing of its elements on one kind of site, as in a solid solution, would usually lower the conductivity, and greatly if their masses differ widely.", "The conductivity is a mean over directions, for the perfect lattice as it is at 0 K, whether or not that survives to this temperature.", "The force constants were fitted to the forces in 118 randomly displaced supercells, with Born charges found by perturbation theory with r²SCAN.", "The strongest bonds set the cubic forces' share, which says little of a loosely held atom.", "The carriers' medians are weighted by the heat that each mode carries, and that of the free path needn't be the product of the other two. These medians follow whichever modes still carry the heat, so more scattering can raise them.", "Branches are counted from the lowest at each wavevector.", "The phonons' mesh has 810 wavevectors, and a listed mode's share of the heat is that of all its equivalent wavevectors together. The modes nearest Γ also stand for the longer waves that the mesh misses, so their shares, and those of the lowest frequencies, depend on the mesh.", "Tunnelling between branches is in the conductivity, and is left out of the shares of the heat and of the medians.", "An element's sites are numbered in the order in which the structure lists them.", "Wavevectors q are in the reciprocal axes of the conventional cell. After ≡ comes the shortest equivalent one.", "The vibrations are calculated without spin–orbit coupling, which can shift them with such heavy atoms.", "The remaining notes are on the crystal's structure and ground state.", "With spin–orbit coupling a gap in r²SCAN+rVV10 is usually too narrow, so it needn't be nearer the real one than the gap without."], "caution": "The crystal's structure or ground state is in some doubt; see the notes after the results.", "structure": {"cell": {"a": 7.105, "b": 12.302, "c": 7.322, "beta": 108.87}, "sites": [["Sr", "2a", 0, 0, 0], ["Sr", "4g", 0, 0.3297, 0], ["Y", "4h", 0, 0.1661, 0.5], ["U", "2d", 0, 0.5, 0.5], ["P", "4i", 0.257, 0, 0.7158], ["P", "8j", 0.2301, 0.3417, 0.7162]], "relaxed_in": "r²SCAN+rVV10", "starting_structure": "a calculated one from the Alexandria database"}, "values": {"conductivity_W_per_m_K": 8.8, "conductivity_by_axis_W_per_m_K": {"a": 9.5, "b": 8.8, "c": 8.5}, "principal_conductivities_W_per_m_K": [8.1, 8.8, 9.6], "isotopically_pure_conductivity_W_per_m_K": 8.9, "conductivity_in_100_nm_grains_W_per_m_K": 4.7, "conductivity_by_axis_within_one_100_nm_grain_W_per_m_K": {"a": 5.1, "b": 4.6, "c": 4.5}, "frequency_below_which_heat_is_carried_in_100_nm_grains_cm-1": {"50%": 71, "90%": 137}, "percent_of_heat_by_the_lowest_three_branches_in_100_nm_grains": 69, "lattice_thermal_diffusivity_mm2_per_s": 5.8, "isochoric_heat_capacity_MJ_per_m3_K": 1.53, "heat_carriers": {"median_free_path_nm": 84, "median_speed_km_per_s": 2.6, "median_lifetime_ps": 31, "percent_of_heat_capacity_that_carries_half_the_heat": 1.4}, "frequency_below_which_heat_is_carried_cm-1": {"50%": 58, "90%": 111}, "percent_of_heat_by_frequency_cm-1": {"0 to 20": 6, "20 to 40": 24, "40 to 60": 23, "60 to 80": 23, "80 to 100": 10, "100 to 120": 6, "120 to 140": 3, "140 to 160": 2, "over 160": 3}, "percent_of_heat_by_branch": {"1": 38, "2": 19, "3": 25, "4": 3, "5": 2, "6": 1, "7 to 36": 12}, "modes_that_carry_the_most_heat": [{"branch": 3, "at": "q = (1/9, 0, 0)", "equivalent_wavevectors": 2, "frequency_cm-1": 27, "speed_km_per_s": 4.9, "lifetime_ps": 180, "percent_of_heat": 3.0}, {"branch": 3, "at": "q = (0, 0, 1/9)", "equivalent_wavevectors": 2, "frequency_cm-1": 27, "speed_km_per_s": 4.9, "lifetime_ps": 160, "percent_of_heat": 2.7}, {"branch": 1, "at": "q = (0, 1/5, 0)", "equivalent_wavevectors": 2, "frequency_cm-1": 14, "speed_km_per_s": 2.6, "lifetime_ps": 400, "percent_of_heat": 2.0}, {"branch": 1, "at": "q = (0, 1/5, 1/9)", "equivalent_wavevectors": 4, "frequency_cm-1": 21, "speed_km_per_s": 2.8, "lifetime_ps": 190, "percent_of_heat": 1.9}, {"branch": 1, "at": "q = (1/9, 1/5, 0)", "equivalent_wavevectors": 4, "frequency_cm-1": 20, "speed_km_per_s": 2.7, "lifetime_ps": 210, "percent_of_heat": 1.8}, {"branch": 2, "at": "q = (1/9, 0, −1/9)", "equivalent_wavevectors": 2, "frequency_cm-1": 17, "speed_km_per_s": 2.7, "lifetime_ps": 320, "percent_of_heat": 1.6}, {"branch": 3, "at": "q = (0, 1/5, 0)", "equivalent_wavevectors": 2, "frequency_cm-1": 28, "speed_km_per_s": 5.1, "lifetime_ps": 72, "percent_of_heat": 1.4}, {"branch": 1, "at": "q = (1/9, 0, −1/9)", "equivalent_wavevectors": 2, "frequency_cm-1": 16, "speed_km_per_s": 2.5, "lifetime_ps": 280, "percent_of_heat": 1.3}], "heat_capacity_weighted_anharmonic_linewidth_percent_of_frequency": 0.68, "cubic_forces_at_classical_thermal_displacements_percent_of_harmonic": 16, "four_phonon_percent_of_heat_carrying_phonons_scattering": 4, "tunnelling_percent_of_conductivity": 2}, "ground_state": {"method": "r²SCAN+rVV10", "program": "dft", "energy_above_hull_meV_per_atom": 26, "magnetic_order": "none"}, "notes_on_the_results": {"notes": ["The direction of the lowest principal value lies 12° from the normal to a and b.", "The conductivity would be 5% higher without four-phonon scattering, and 1% higher in the relaxation-time approximation.", "Our own correction for the longest sound waves, which phono3py's mesh samples poorly, gives 10% of the conductivity.", "The grains' walls are taken to scatter every phonon. The conductivity in grains includes 0.15 W/(m K) of tunnelling, which was calculated again with the walls' scattering added to the modes' widths. The values by axis within one grain include tunnelling.", "By the fitted force constants, the lowest optical mode at Γ is 104 cm⁻¹, with 75% of its kinetic energy on Sr (56% on Sr1 and 18% on Sr2) and 15% on U; and the lowest mode of the waves that double the cell, at the zone-boundary point q = (1, 0, 0) ≡ (0, 1, 0), is 63 cm⁻¹, with 42% of its kinetic energy on U, 34% on Sr (24% on Sr1) and 15% on P. A mode can be low because its atoms are heavy, so these shares needn't show which atom is held most loosely.", "A separate calculation of its harmonic spectrum, by frozen waves, found no imaginary mode at its own wavevectors.", "The remaining notes are on the crystal's structure and ground state.", "At its size, the gap in r²SCAN+rVV10 is typically 20 to 40% too narrow, by our tests, and can be under half the real one."]}, "run_times": {"this_property": ["Drawing of randomly displaced supercells: 2 s on 4 vCPUs (AMD EPYC).", "r²SCAN+rVV10 single point, 122 runs: from 6 s (36 atoms, 2×2×2 k-mesh) to 45 s (48 atoms, 2×2×2 k-mesh) on 16 vCPUs, summing to 27 min.", "r²SCAN DFPT permittivity and Born charges with their ground state (12 atoms, 84 k-points, 128-point k-mesh for the field's response in a reduced basis, 1,152-point k-mesh for the sum of the electric susceptibility): 6.1 min on 16 vCPUs (Intel Xeon).", "phono3py and FourPhonon, phonon Boltzmann transport with three-phonon scattering and randomly sampled four-phonon processes, after a fit of force constants to given forces (12 atoms, 810 three-phonon q-points): 6.8 min on 16 vCPUs (Intel Xeon).", "Together these used 11 vCPU-hours."]}}